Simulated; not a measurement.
{"formula": "MgPt3O6", "space_group": "Cmmm", "property": "Seebeck coefficient against doping and temperature", "of": {"carriers": "holes"}, "method": {"name": "Boltzmann equation at a constant relaxation time, on HSE06's bands with spin–orbit coupling, as our own script fitted them to its levels and r²SCAN's", "program": "The DFT code and BoltzTraP2 26.3.1", "known_error": "In our tests on 16 doped crystals with gaps under 1 eV in r²SCAN, it missed 66 measured coefficients by 20 μV/K in the median, and nine in ten by under 70."}, "notes": ["BoltzTraP2 interpolated the bands from 506 k-points that symmetry leaves distinct, and misses further points near the edges by about 2 meV.", "Each mass is that of one parabolic band with as many holes and the same conductivity or Seebeck coefficient. Those are of the holes alone, and count the undoped crystal's own among them.", "While one sign of carrier conducts, the coefficient depends on how the relaxation time changes with energy, and not on its length. The second set of values has scattering in proportion to the density of states, which in doped crystals missed measurements by more, nearly always falling short, and sometimes had the wrong sign.", "The highest power factor is sought among the dopings of 10¹⁷ to 10²¹ per cm³ that give the coefficient the carriers' own sign, and leave the Fermi level within 0.5 eV of the gap.", "Doping only moves the Fermi level in the static crystal's bands, which is crude at 10²¹ per cm³. Phonon drag and polarons are left out, and whether the crystal can be so doped or so heated isn't calculated."], "caution": "Some of these results are doubtful; see the notes after them.", "structure": {"cell": {"a": 7.095, "b": 9.909, "c": 3.187}, "sites": [["Mg", "2a", 0, 0, 0], ["Pt", "2b", 0.5, 0, 0], ["Pt", "4f", 0.25, 0.25, 0.5], ["O", "4j", 0, 0.1482, 0.5], ["O", "8p", 0.2129, 0.3727, 0]], "relaxed_in": "r²SCAN", "starting_structure": "a calculated one from the Materials Project"}, "values": {"net_doping_per_cm3": [1e+18, 1e+19, 1e+20, 1e+21], "seebeck_coefficient_microvolt_per_K": {"300 K": [681, 482, 282, 67], "600 K": [712, 513, 313, 100], "900 K": [664, 529, 330, 118]}, "seebeck_coefficient_with_scattering_by_density_of_states_microvolt_per_K": {"300 K": [711, 513, 316, 101], "600 K": [750, 552, 352, 134], "900 K": [734, 566, 366, 150]}, "seebeck_coefficient_by_axis_microvolt_per_K": {"a": {"300 K": [582, 384, 182, -24], "600 K": [623, 424, 224, 16], "900 K": [-813, 294, 247, 41]}, "b": {"300 K": [602, 404, 203, 2], "600 K": [641, 444, 243, 40], "900 K": [-814, 278, 265, 61]}, "c": {"300 K": [681, 482, 282, 68], "600 K": [712, 514, 314, 100], "900 K": [688, 529, 330, 118]}}, "conductivity_over_relaxation_time_1e18_per_ohm_m_s": {"300 K": [0.042, 0.42, 4.2, 42], "600 K": [0.042, 0.42, 4.2, 41], "900 K": [0.048, 0.41, 4.1, 40]}, "conductivity_over_relaxation_time_by_axis_1e18_per_ohm_m_s": {"a": {"300 K": [0.00026, 0.0026, 0.022, 0.054], "600 K": [0.00012, 0.0012, 0.011, 0.047], "900 K": [0.00085, 0.00088, 0.0075, 0.04]}, "b": {"300 K": [0.00026, 0.0026, 0.024, 0.083], "600 K": [0.00014, 0.0014, 0.013, 0.072], "900 K": [0.0014, 0.0012, 0.0099, 0.063]}, "c": {"300 K": [0.12, 1.2, 12, 130], "600 K": [0.12, 1.2, 12, 120], "900 K": [0.14, 1.2, 12, 120]}}, "undoped_seebeck_coefficient_microvolt_per_K": {"600 K": 595, "900 K": 426}, "undoped_seebeck_coefficient_with_scattering_by_density_of_states_microvolt_per_K": {"600 K": 836, "900 K": 680}, "undoped_seebeck_coefficient_by_axis_microvolt_per_K": {"a": {"600 K": -1182, "900 K": -870}, "b": {"600 K": -1164, "900 K": -842}, "c": {"600 K": 839, "900 K": 571}}, "undoped_conductivity_over_relaxation_time_1e18_per_ohm_m_s": {"600 K": 0.00024, "900 K": 0.02}, "undoped_conductivity_over_relaxation_time_by_axis_1e18_per_ohm_m_s": {"a": {"600 K": 3e-05, "900 K": 0.0023}, "b": {"600 K": 5.8e-05, "900 K": 0.0037}, "c": {"600 K": 0.00063, "900 K": 0.053}}, "undoped_carriers_of_each_sign_per_cm3": {"600 K": 4400000000000000.0, "900 K": 3.7e+17}, "fermi_level_below_the_valence_band_top_eV": {"300 K": [-0.15, -0.09, -0.03, 0.08], "600 K": [-0.33, -0.21, -0.09, 0.08], "900 K": [-0.51, -0.34, -0.16, 0.08]}, "conductivity_mass_in_electron_masses": {"300 K": [0.68, 0.68, 0.68, 0.68], "600 K": [0.68, 0.68, 0.68, 0.69], "900 K": [0.69, 0.69, 0.69, 0.7]}, "seebeck_mass_in_electron_masses": {"300 K": [4.3, 4.3, 4.1, 2.3], "600 K": [2.7, 2.7, 2.6, 1.8], "900 K": [2.1, 2.0, 2.0, 1.5]}, "highest_power_factor_over_relaxation_time_1e10_W_per_m_K2_s": {"300 K": 42, "600 K": 59, "900 K": 70}, "doping_at_that_power_factor_per_cm3": {"300 K": 3e+20, "600 K": 4e+20, "900 K": 5e+20}, "seebeck_coefficient_at_that_power_factor_microvolt_per_K": {"300 K": 182, "600 K": 186, "900 K": 189}, "gap_of_these_bands_eV": 1.21}, "ground_state": {"method": "r²SCAN", "program": "dft", "energy_above_hull_meV_per_atom": 0, "magnetic_order": "none"}, "notes_on_the_results": {"notes": ["The bands are r²SCAN's, corrected by a fit to HSE06's own levels at 58 k-points. Near the edges the fit misses a point that is left out of it by about 9 meV, on average.", "The bands have a gap of 1.21 eV, against a gap of 0.50 eV in r²SCAN with spin–orbit coupling.", "Within 0.3 eV of their top, the valence bands have maxima at the zone-boundary point k = (0, 1, 0.5) (one valley). Here k is in the reciprocal axes of the conventional cell. Valleys with a barrier of under 15 meV between them count as one.", "The undoped crystal's own electrons and holes change the coefficient by 10 μV/K or more up to 10¹⁸ per cm³ at 900 K, and the second set's often at heavier doping and lower temperature too. Those values hang on the gap, and on giving electrons and holes the same relaxation time.", "The undoped values hang on the gap, and the coefficient above all on the assumption that electrons and holes have the same relaxation time. At 600 K they hold only for a perfect crystal, since a real one's defects can outnumber so few carriers. At 600 K the coefficient can be tens of μV/K off, since the sums count no state over 18 kT from the Fermi level. At 300 K the gap is too wide for the sums to give them.", "The values without an axis are for grains of all orientations side by side. It can conduct under 5% as well along a and along b as it does at best, so the coefficient there is of little use, and a few carriers of the other sign can set it.", "The remaining notes are on the crystal's structure and ground state.", "In our tests on compounds of Rh, Ir, Pd, Pt or Au with oxygen or a halogen, so narrow a gap in r²SCAN was typically 45 to 65% narrower than HSE06's, which may itself be too wide."]}, "run_times": {"this_property": ["r²SCAN+SOC single point with band energies, 10 runs (10 atoms, 150 k-points): from 8 s (bands at 16 k-points) to 21 s (bands at 127 k-points) on 16 vCPUs (AMD EPYC), summing to 2.3 min.", "Gaussian-process model of a hybrid's correction to the bands, 4 runs: 1 to 2 s each on 4 vCPUs, summing to 7 s.", "HSE06+SOC single point with band energies, 3 runs (10 atoms, 54 k-points, light settings): from 71 s to 95 s (both of those: bands at 12 k-points) on 16 vCPUs (AMD EPYC), summing to 4.0 min.", "BoltzTraP2, band interpolation and Boltzmann transport (10 atoms, 4 bands, 506 irreducible k-points): 22 s on 4 vCPUs (AMD EPYC).", "BoltzTraP2, band interpolation and search for valleys (10 atoms, 4 bands, 506 irreducible k-points): 19 s on 4 vCPUs (Intel Xeon).", "Together these used 1.7 vCPU-hours."]}}